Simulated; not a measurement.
{"step": "cyclo[CCHCHCHCH]* → CHCHCHCCH*", "face": "Ru(10-11)", "about": "Part of a network of reactions for the thermal atomic layer deposition of Ru on itself. The slab was cut from the crystal at rev-vdW-DF2's lattice (a = 2.711, c = 4.276 Å), and is 6.5 Å thick, with its lowest 50% of atoms held. In rev-vdW-DF2 its surface energy is 10% above that of the lowest face that was tried, (0001). In rev-vdW-DF2's tests of this slab with Cl, CO and an adatom, a finer k-mesh than the energies' moved an energy of adsorption by up to 0.02 eV (1.0%), a wider cell (where the site was the same) by 0.008 eV (0.4%), and more held layers by 0.09 eV (4.8%), where the percentages are of those energies' mean size.", "method": "Plane-wave PAW DFT in our DFT code. rev-vdW-DF2 made the structures and vibrations, from starts that learned potentials proposed, and r²SCAN+rVV10, optB88-vdW and RPBE are single points on those structures. optB88-vdW is close kin to rev-vdW-DF2, so their agreement shows little, and RPBE has no dispersion, so it binds large fragments too weakly. A star marks what is adsorbed. Each fragment is alone in its cell on a clean face, where a film that grows is crowded and rough. Energies are electronic, with no zero-point energy unless they say so. The slab is Ru56, with its lowest 28 atoms held, in a cell of 0.93 nm² by 22.5 Å, with a dipole correction. Its k-mesh is 2×2 shifted for structures and 3×3 for energies, which are extrapolated from a Gaussian smearing of 0.2 eV. Each energy had a search for lower electronic states. rev-vdW-DF2's also tested for a magnet, and the other methods have spin only where it found one. Wavenumbers are with the slab held still, so by the reduced mass the stretch of a bond to one of its atoms is too low, by up to about half where that atom is much the lighter. Reactants and products are each at their lowest found, and apart, from runs that aren't among those timed here. Atoms count as bonded within 1.22 times the sum of their covalent radii plus 0.1 Å, and hollows of different stacking aren't told apart.", "search": "The learned potential PET-MAD began 18 scans and 40 guesses with the bonds half made, and refined the lowest, which it also tried at 24 other places. Another learned potential climbed from 32 copies of the lowest tops. DFT tried 1 of the lowest paths, and a lower one may exist. Moves between sites and conformers are taken to be faster than the step. One calculator jumped between all these structures, which is the likely cause of any warning on its trajectory's energy.", "known_errors": ["Against 15 barriers of small molecules on Ru, Rh, Ir and NiAl, derived from measurements (three are those of functionals that match molecular beams, one of them RPBE), the mean absolute error was 0.41 eV (46% of the mean size) in rev-vdW-DF2, 0.50 (55%) in r²SCAN+rVV10, 0.35 (39%) in optB88-vdW and 0.16 (18%) in RPBE. On average rev-vdW-DF2 put the 7 from the gas 0.56 eV (77%) too low, the 5 splittings on the surface 0.29 eV (31%) too low and the 3 recombinations 0.28 eV (22%) too high. In rev-vdW-DF2, 29 differences between them of over 0.2 eV (0.87 on average) were 58% off, and 86% had the right sign. So rev-vdW-DF2 missed our pass mark (0.2 eV and 25%, with differences under 50% off and 85% right in sign). RPBE met it. Trends between faces are barely tested. No measured case had a halogen, a precursor or a large ligand, or was on Mo or a silicide.", "A random 162 steps were searched again on PET-MAD alone, about three times as hard and from another seed. In rev-vdW-DF2 its top was over 0.1 eV lower (about 14% of a typical barrier) in 24, and that much higher in 11. Only 10 of the lower ones were converged saddles that lead to the products, and those were at most 0.5 eV lower.", "As a test of the program alone, VASP made r²SCAN+rVV10 single points on the same structures for 1099 steps of smaller fragments without spin. Its barriers differed from our DFT code's by a mean 0.004 eV (0.6% of their mean size), and by at most 0.03."], "outcome": "The top is a saddle that was converged on DFT's forces, with a negative curvature along its mode. DFT relaxations from its two sides gave the structures before and after it. Those could stop at 0.05 eV/Å, so either may be a shelf and no true minimum.", "top_above_the_reactants_eV": {"rev-vdW-DF2": 0.46, "r²SCAN+rVV10": 0.48, "optB88-vdW": 0.49, "RPBE": 0.47, "range": "0.03 eV, 6% of their mean size (0.03 eV without RPBE)"}, "reaction_energy_eV": {"rev-vdW-DF2": -0.46, "r²SCAN+rVV10": -0.54, "optB88-vdW": -0.4, "RPBE": -0.42, "range": "0.14 eV, 31% of their mean size (0.14 eV without RPBE)", "signs": "agree"}, "rates": {"about": "By transition-state theory, at kT/h over the highest in free energy of the top and the two sides, with no tunnelling, diffusion or count of equivalent paths. Where two fragments meet, a constant is per site, and is to be multiplied by both coverages. The adsorbate's atoms vibrate harmonically on a rigid slab, with imaginary modes and those under 50 cm⁻¹ raised to that, which understates the entropy of what is loosely bound.", "°C": [200, 300, 400], "forward": {"rev-vdW-DF2_zero_point_change_to_the_top_eV": -0.05, "rev-vdW-DF2_prefactor_over_the_top_at_300_°C_per_s": "7.7e+12", "log10_rate_constant_per_s": {"rev-vdW-DF2": [8.4, 9.2, 9.8], "r²SCAN+rVV10": [8.2, 9.1, 9.7], "optB88-vdW": [8.1, 9.0, 9.6], "RPBE": [8.4, 9.2, 9.8], "range": [0.3, 0.2, 0.2], "range_without_RPBE": [0.3, 0.2, 0.2]}}, "backward": {"rev-vdW-DF2_zero_point_change_to_the_top_eV": 0.02, "rev-vdW-DF2_prefactor_over_the_top_at_300_°C_per_s": "5.4e+12", "log10_rate_constant_per_s": {"rev-vdW-DF2": [2.7, 4.5, 5.7], "r²SCAN+rVV10": [1.6, 3.6, 4.9], "optB88-vdW": [3.1, 4.8, 5.9], "RPBE": [3.0, 4.7, 5.9], "range": [1.5, 1.2, 1.0], "range_without_RPBE": [1.5, 1.2, 1.0]}}}, "in_rev-vdW-DF2": {"apart": {"cyclo[CCHCHCHCH]*": "C to 2 Ru (×2); C to 1 Ru (×3)", "CHCHCHCCH*": "C to 2 Ru (×2); C to 1 Ru (×2); C to 3 Ru"}, "along_the_path": {"before": {"eV_against_the_top_on_the_structures_mesh": -0.47, "parting_C2–C4_Å": 1.46, "bonded": "C to 2 Ru (×2); C to 1 Ru (×3)"}, "top": {"eV_against_the_top_on_the_structures_mesh": 0.0, "parting_C2–C4_Å": 1.89, "bonded": "C to 2 Ru (×3); C to 1 Ru (×2)"}, "after": {"eV_against_the_top_on_the_structures_mesh": -0.69, "parting_C2–C4_Å": 2.79, "bonded": "C to 2 Ru (×2); C to 3 Ru; C to 1 Ru (×2)"}}, "at_the_top": {"bonds_to_the_slab_Å": {"C1–Ru(s)": [2.07, 2.17], "C2–Ru(s)": [2.15, 2.17], "C4–Ru(s)": [2.1, 2.36], "C6–Ru(s)": [2.22], "C8–Ru(s)": [2.16]}, "own_bonds_Å": {"C1–C2": 1.47, "C2–H3": 1.1, "C2–C4": 1.89, "C4–H5": 1.1, "C4–C6": 1.45, "C6–H7": 1.1, "C1–C8": 1.45, "C6–C8": 1.48, "C8–H9": 1.09}, "bader_charge_e": -0.81, "bader_charges_e": {"C1": -0.27, "C2": -0.29, "H3": 0.07, "C4": -0.26, "H5": 0.05, "C6": -0.12, "H7": 0.06, "C8": -0.11, "H9": 0.06}, "work_function_eV": {"clean": 5.2, "with_it": 4.5}, "d_band_centre_of_the_bonded_atoms_when_clean_eV": -1.38, "largest_move_of_a_slab_atom_Å": 0.15, "wavenumbers_cm-1": "448i 160 216 230 355 415 453 533 537 615 736 754 778 809 875 921 956 1020 1032 1110 1173 1243 1293 2937 2987 3029 3074", "structure_Å": "C1 0.00 0.00 1.41; C2 0.04 -1.47 1.46; H3 -0.27 -1.99 2.38; C4 1.90 -1.71 1.66; H5 2.18 -2.56 2.29; C6 2.31 -0.37 2.04; H7 3.05 -0.23 2.84; C8 1.23 0.62 1.86; H9 1.28 1.61 2.32; Ru(s) 1.14 0.70 -0.30; Ru(s) -1.49 0.66 0.14; Ru(s) 1.16 -2.07 -0.27; Ru(s) -1.50 -2.12 0.08; Ru(s) 3.38 -0.69 0.13"}}, "run_times": ["a search for a fragment's poses with the learned potential PET-MAD (65 atoms): 371 s on 16 vCPUs (AMD EPYC).", "a search for a step's saddles with the learned potential PET-MAD (65 atoms): 515 s on 16 vCPUs (AMD EPYC).", "rev-vdW-DF2 search for a saddle and its ends in our DFT code, with the learned potential PET-MAD choosing the steps (65 atoms): 299 s on 16 vCPUs (AMD EPYC).", "rev-vdW-DF2 relaxation of a slab in our DFT code (56 atoms): 27 s on 16 vCPUs (AMD EPYC).", "rev-vdW-DF2 single point on a slab in our DFT code, with a search for lower electronic states, 3 runs (56 to 65 atoms): 19 to 299 s each on 16 vCPUs (AMD EPYC, Intel Xeon).", "r²SCAN+rVV10 single point on a slab in our DFT code, with a search for lower electronic states, 2 runs (56 to 65 atoms): 134 to 192 s each on 16 vCPUs (AMD EPYC, Intel Xeon).", "optB88-vdW single point on a slab in our DFT code, with a search for lower electronic states, 2 runs (56 to 65 atoms): 41 to 45 s each on 16 vCPUs (AMD EPYC, Intel Xeon).", "RPBE single point on a slab in our DFT code, with a search for lower electronic states, 2 runs (56 to 65 atoms): 35 to 65 s each on 16 vCPUs (AMD EPYC, Intel Xeon).", "searches for saddles and their ends with a learned potential, and not DFT (65 atoms): 5 s on one shared H100.", "rev-vdW-DF2 force constants of an adsorbate by finite differences in our DFT code, 2 runs (65 atoms): 285 to 316 s each on 16 vCPUs (AMD EPYC, Intel Xeon)."]}